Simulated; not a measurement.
{"series": "Loss of thf from In(thf)Z3 as a neutral molecule, in the gas", "what_changes": "the ligand Z, which stays", "about": "These values are gathered from the members' own records, and the series may have further members that aren't given here. A pair of members is compared in the methods that have both. The methods disagree on it if two put it in opposite orders, each by more than any stated margin, and it's otherwise too close to tell if one is within that margin. Signs are counted likewise. A percentage is null where the mean size is within the margin. Agreement between methods doesn't show that they're right.", "quantities": [{"quantity": "the reaction's enthalpy at 298 K, in kJ/mol", "methods_and_checks": ["Single points, in Gaussian bases, on PBE0-D3(BJ) structures, with shared vibrational and spin–orbit terms. CCSD(T) is in a triple-zeta basis, with MP2's correction to quadruple zeta. A member may never have been made. The check that follows covers only the members that are marked as within it. On 25 measured binding enthalpies of neutral ligands (mostly CO on transition metals, and amines and ethers on group 13), ωB97M-V is off by a mean of 13 kJ/mol (12%), and misses the marks that were set beforehand."], "members": [{"member": "InMe3(thf) (Z = Me)", "note": "It's within the check.", "ωB97M-V": 58.0, "PBE0-D3(BJ)": 51.0, "r²SCAN-D4": 55.7, "ωB97M(2)": 58.3, "CCSD(T)": 60.0}, {"member": "InF3(thf) (Z = F)", "note": "It's within the check.", "ωB97M-V": 126.8, "PBE0-D3(BJ)": 120.0, "r²SCAN-D4": 125.3, "ωB97M(2)": 128.7, "CCSD(T)": 130.7}, {"member": "InCl3(thf) (Z = Cl)", "note": "It's within the check.", "ωB97M-V": 112.5, "PBE0-D3(BJ)": 104.1, "r²SCAN-D4": 110.0, "ωB97M(2)": 114.7, "CCSD(T)": 114.2}, {"member": "InBr3(thf) (Z = Br)", "note": "It's within the check.", "ωB97M-V": 105.3, "PBE0-D3(BJ)": 96.5, "r²SCAN-D4": 100.9, "ωB97M(2)": 107.5, "CCSD(T)": 108.5}], "agreement": {"margin": 4.0, "all methods": {"on_each_member's_sign": {"agree": 4, "disagree": 0}, "on_each_pair's_order": {"agree": 6, "disagree": 0}}, "PBE0-D3(BJ) against ωB97M-V": {"on_each_member's_sign": {"agree": 4, "disagree": 0}, "on_each_pair's_order": {"agree": 6, "disagree": 0}, "mean_difference": -7.75, "mean_absolute_difference_as_percent_of_the_mean_size": 7.7, "mean_absolute_difference_in_changes_between_members_as_percent_of_their_mean_size": 3.5}, "r²SCAN-D4 against ωB97M-V": {"on_each_member's_sign": {"agree": 4, "disagree": 0}, "on_each_pair's_order": {"agree": 6, "disagree": 0}, "mean_difference": -2.67, "mean_absolute_difference_as_percent_of_the_mean_size": 2.7, "mean_absolute_difference_in_changes_between_members_as_percent_of_their_mean_size": 4.2}, "ωB97M(2) against ωB97M-V": {"on_each_member's_sign": {"agree": 4, "disagree": 0}, "on_each_pair's_order": {"agree": 6, "disagree": 0}, "mean_difference": 1.65, "mean_absolute_difference_as_percent_of_the_mean_size": 1.6, "mean_absolute_difference_in_changes_between_members_as_percent_of_their_mean_size": 2.8}, "CCSD(T) against ωB97M-V": {"on_each_member's_sign": {"agree": 4, "disagree": 0}, "on_each_pair's_order": {"agree": 6, "disagree": 0}, "mean_difference": 2.7, "mean_absolute_difference_as_percent_of_the_mean_size": 2.7, "mean_absolute_difference_in_changes_between_members_as_percent_of_their_mean_size": 3.7}}}, {"quantity": "the length of the bond that breaks, in Å", "methods_and_checks": ["Relaxed in PBE0-D3(BJ), in the DFT code. On 33 measured gas-phase bond lengths, PBE0-D3(BJ) is off by a mean of 0.009 Å (0.5%), and passes the marks that were set beforehand."], "members": [{"member": "InMe3(thf) (Z = Me)", "PBE0-D3(BJ)": 2.424}, {"member": "InF3(thf) (Z = F)", "PBE0-D3(BJ)": 2.2}, {"member": "InCl3(thf) (Z = Cl)", "PBE0-D3(BJ)": 2.225}, {"member": "InBr3(thf) (Z = Br)", "PBE0-D3(BJ)": 2.241}]}]}